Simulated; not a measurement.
{"material": "amorphous Si₇₄Mg₂₆ oxide", "family": "silicate glasses and oxynitrides", "design": {"base": "Si", "second": "Mg", "second_percent": 26, "third": null, "third_percent": 0, "fourth": null, "fourth_percent": 0, "nitrogen": 0}, "nominal_atomic_percent": {"Mg": 9.49, "O": 63.5, "Si": 27.01}, "method": "One cell of this glass, which learned potentials quenched from the melt and DFT then relaxed. One cell's values scatter about the glass's. Springs kept the hot anions from pairing. So fast a quench leaves more disorder than a real glass has, and the composition may really crystallise or unmix. VASP then calculated the cells in r²SCAN+rVV10 at one k-point, without spin. A cell counts as relaxed if no force is over 0.15 eV/Å. A learned potential proposes how the ions follow a strain or a field, and directions in which it slides are pinned. That can leave one cell's modulus a fifth too high. The moduli are Voigt's averages, an upper bound. Neighbours are counted within 1.32 times the cation's usual distance to its three nearest anions, and their means are over the cations. The mean bond length averages each kind of bond's median. The formation energy is from the elements' crystals and molecules, whose runs had their own cutoff and k-meshes, with no correction. The electrons' responses are plain r²SCAN's. The spectrum is of independent electrons on a finer mesh, with the empty bands raised by HSE06's shift. Tauc's line is fitted where α is 30,000 to 200,000 per cm, and no gap is given where it ends well below the cells' lowest transitions. The index is at 633 nm, from ε∞ in a finite field, with that spectrum's dispersion.", "check_against_measurements": {"summary": "Against measurements on dense films and bulk glasses of oxides and oxynitrides, this method's mean error, and its root-mean-square error in a change, were: density 1% low and 5% (45 cases); Young's modulus 18% low and 21% (29 cases); index 1% high and 3% (34 cases); dielectric constant κ 3% low and 37% (76 cases); Tauc gap 13% low and 23% (31 cases, and 1 with no value). Over amorphous materials of all sorts, they were 1% high and 2% for 50 bond lengths, and 1% high and 13% for 53 coordination numbers. No formation energy or thermal conductivity was compared.", "properties": {"density": {"bar": "met", "least_change_taken_as_resolved": "12%"}, "Young's modulus": {"bar": "missed, with an error in a change of 21% (23% among films), against a bar of 11% and 64% for predicting no change", "least_change_taken_as_resolved": "26%"}, "refractive index": {"bar": "missed, with an error in a change of 4.1% among films, against a bar of 3.5% and 19% for predicting no change", "least_change_taken_as_resolved": "7%"}, "dielectric constant κ": {"bar": "missed, with an error in a change of 37% (45% among films), against a bar of 15% and 90% for predicting no change", "least_change_taken_as_resolved": "45%"}, "Tauc gap": {"bar": "missed, with an error in a change of 23%, against a bar of 9% and 39% for predicting no change", "least_change_taken_as_resolved": "26%"}, "mean bond length": {"bar": "missed, with an error in a change of 2.7% among films, against a bar of 2% and 22% for predicting no change", "least_change_taken_as_resolved": "4%"}, "mean coordination number": {"bar": "missed, with an error in a change of 13% (15% among films), against a bar of 10% and 69% for predicting no change", "least_change_taken_as_resolved": "17%"}}}, "atoms_in_the_cell": {"Mg": 9, "O": 63, "Si": 27}, "density_g_per_cm3": 2.351, "youngs_modulus_gpa": 87.23, "mean_coordination": 4.083, "mean_bond_length_angstrom": 1.718, "formation_energy_ev_per_atom": -2.967, "bulk_modulus_gpa": 58.002, "shear_modulus_gpa": 34.91, "failures": [], "structure_from_the_learned_potential": {"cubic_cell_side_angstrom": 11.213, "positions_angstrom": {"Mg": [[4.857, 7.45, 9.567], [5.535, 2.058, 0.54], [7.764, 9.108, 9.027], [5.685, 0.632, 4.317], [7.306, 0.437, 10.308], [4.016, 7.458, 6.547], [0.316, 1.74, 1.106], [7.134, 8.945, 5.368], [3.385, 2.668, 2.644]], "O": [[8.473, 10.675, 2.343], [10.781, 7.345, 5.227], [5.914, 10.252, 3.045], [3.858, 8.572, 2.619], [4.783, 8.791, 7.995], [8.24, 3.423, 8.4], [8.018, 2.812, 3.526], [3.849, 10.774, 4.192], [4.155, 6.086, 8.315], [1.265, 3.087, 5.401], [6.85, 7.645, 9.939], [2.067, 4.757, 0.152], [0.118, 7.372, 7.789], [3.794, 11.056, 8.972], [1.285, 0.167, 4.724], [1.932, 9.202, 8.653], [4.297, 7.402, 0.214], [10.32, 9.213, 3.588], [6.591, 6.301, 1.06], [11.197, 0.292, 10.723], [0.376, 5.238, 6.38], [10.373, 2.011, 8.956], [7.8, 9.636, 7.159], [6.513, 2.166, 10.03], [5.677, 3.904, 8.166], [3.647, 2.697, 0.663], [1.503, 7.049, 10.051], [6.261, 10.287, 9.545], [10.112, 3.038, 6.61], [8.773, 4.942, 1.213], [6.556, 3.599, 1.403], [10.346, 9.497, 0.933], [8.817, 10.461, 10.136], [7.25, 11.185, 5.185], [7.047, 4.681, 10.309], [10.838, 8.972, 9.689], [11.139, 0.127, 2.381], [3.461, 4.009, 4.163], [1.335, 2.363, 10.559], [6.535, 0.421, 0.9], [11.039, 5.962, 0.483], [10.144, 2.755, 1.865], [3.404, 3.669, 9.383], [5.402, 2.104, 3.055], [8.244, 7.806, 4.431], [1.355, 0.622, 8.441], [5.198, 8.724, 5.063], [1.584, 1.913, 2.724], [3.385, 3.924, 6.855], [4.175, 5.991, 2.621], [5.795, 0.135, 7.263], [6.027, 4.557, 3.799], [3.427, 1.708, 5.347], [10.0, 6.759, 2.754], [2.134, 7.332, 6.104], [10.376, 1.663, 4.226], [2.053, 7.018, 1.471], [8.837, 7.385, 0.395], [8.412, 1.036, 7.433], [2.801, 10.606, 6.629], [10.257, 4.157, 4.255], [4.655, 6.082, 5.387], [6.87, 8.963, 1.06]], "Si": [[4.661, 9.371, 3.727], [9.766, 7.727, 4.053], [2.789, 0.194, 5.261], [11.073, 3.924, 5.647], [4.597, 5.33, 4.048], [2.443, 10.642, 8.204], [10.009, 10.154, 2.364], [0.527, 1.047, 3.617], [6.841, 3.511, 9.202], [7.218, 7.597, 0.285], [6.558, 3.271, 3.037], [9.279, 2.369, 7.788], [7.375, 11.16, 6.777], [2.676, 3.402, 10.771], [0.655, 6.863, 6.314], [3.675, 7.237, 1.657], [6.969, 10.378, 1.792], [9.685, 6.298, 1.263], [1.381, 6.236, 0.236], [9.663, 2.898, 3.361], [10.271, 10.092, 10.665], [7.263, 4.891, 0.671], [5.159, 10.316, 8.404], [4.161, 4.504, 8.168], [2.864, 3.263, 5.52], [0.48, 1.348, 9.556], [0.811, 8.091, 9.027]]}}, "structure_relaxed_by_dft": {"cubic_cell_side_angstrom": 11.192, "positions_angstrom": {"Mg": [[4.829, 7.441, 9.547], [5.522, 2.049, 0.532], [7.746, 9.089, 9.018], [5.67, 0.638, 4.325], [7.319, 0.456, 10.297], [4.01, 7.459, 6.541], [0.332, 1.721, 1.102], [7.125, 8.935, 5.367], [3.376, 2.665, 2.634]], "O": [[8.469, 10.648, 2.338], [10.744, 7.308, 5.221], [5.911, 10.236, 3.051], [3.856, 8.555, 2.612], [4.778, 8.788, 7.985], [8.231, 3.435, 8.389], [7.994, 2.802, 3.517], [3.836, 10.753, 4.174], [4.13, 6.088, 8.292], [1.256, 3.062, 5.374], [6.809, 7.638, 9.922], [2.063, 4.74, 0.168], [0.135, 7.348, 7.774], [3.792, 11.054, 8.959], [1.275, 0.165, 4.727], [1.948, 9.179, 8.651], [4.281, 7.378, 0.212], [10.307, 9.191, 3.601], [6.567, 6.294, 1.08], [0.0, 0.28, 10.71], [0.404, 5.223, 6.352], [10.359, 2.013, 8.945], [7.794, 9.621, 7.15], [6.492, 2.17, 10.0], [5.669, 3.912, 8.121], [3.646, 2.682, 0.663], [1.518, 7.022, 10.032], [6.268, 10.297, 9.524], [10.092, 3.041, 6.59], [8.746, 4.927, 1.208], [6.526, 3.591, 1.398], [10.349, 9.455, 0.944], [8.81, 10.435, 10.134], [7.251, 11.168, 5.168], [7.0, 4.69, 10.286], [10.833, 8.943, 9.676], [11.127, 0.122, 2.379], [3.456, 3.997, 4.157], [1.347, 2.353, 10.529], [6.536, 0.434, 0.903], [11.007, 5.953, 0.466], [10.114, 2.726, 1.842], [3.414, 3.673, 9.371], [5.376, 2.096, 3.053], [8.213, 7.791, 4.414], [1.342, 0.604, 8.414], [5.188, 8.713, 5.067], [1.585, 1.913, 2.723], [3.358, 3.913, 6.847], [4.156, 5.97, 2.615], [5.784, 0.144, 7.234], [6.016, 4.55, 3.795], [3.422, 1.7, 5.346], [9.978, 6.747, 2.741], [2.135, 7.347, 6.079], [10.344, 1.655, 4.218], [2.035, 7.01, 1.479], [8.804, 7.371, 0.386], [8.4, 1.045, 7.429], [2.812, 10.571, 6.615], [10.236, 4.15, 4.227], [4.642, 6.075, 5.385], [6.843, 8.953, 1.061]], "Si": [[4.657, 9.354, 3.724], [9.741, 7.706, 4.045], [2.783, 0.187, 5.251], [11.053, 3.916, 5.621], [4.585, 5.32, 4.045], [2.449, 10.617, 8.187], [10.004, 10.124, 2.368], [0.524, 1.048, 3.616], [6.822, 3.517, 9.174], [7.183, 7.587, 0.288], [6.535, 3.26, 3.029], [9.268, 2.378, 7.776], [7.373, 11.147, 6.763], [2.68, 3.394, 10.752], [0.662, 6.85, 6.293], [3.66, 7.219, 1.658], [6.961, 10.366, 1.795], [9.658, 6.286, 1.253], [1.375, 6.217, 0.241], [9.637, 2.885, 3.341], [10.265, 10.057, 10.657], [7.232, 4.884, 0.669], [5.157, 10.314, 8.389], [4.149, 4.505, 8.143], [2.852, 3.252, 5.507], [0.482, 1.338, 9.537], [0.827, 8.066, 9.012]]}}, "run_times": ["melt and quench on the learned potential PET-MAD-S 1.6 (with VASP's single points, to correct its pressure), 6 runs (99 to 101 atoms): 4,742 to 7,083 s each on 4 vCPUs (AMD EPYC, Intel Xeon).", "r²SCAN+rVV10 relaxation in VASP, 6 runs (99 to 101 atoms): 214 to 867 s each on 16 vCPUs (AMD EPYC, Intel Xeon).", "r²SCAN response to a field in VASP, 4 runs (99 to 101 atoms): 795 to 1,487 s each on 16 vCPUs (AMD EPYC, Intel Xeon).", "r²SCAN response to a field in VASP (again, by damped steps, as the Born charges had missed their sum rule) (99 atoms): 2,618 s on 16 vCPUs (AMD EPYC).", "r²SCAN+rVV10 force constants in VASP, 4 runs (99 to 101 atoms): 373 to 743 s each on 16 vCPUs (AMD EPYC, Intel Xeon).", "r²SCAN+rVV10 elastic constants in VASP, 6 runs (99 to 101 atoms): 732 to 1,144 s each on 16 vCPUs (AMD EPYC, Intel Xeon).", "HSE06 levels in VASP, 4 runs (99 to 101 atoms): 128 to 178 s each on 16 vCPUs (AMD EPYC).", "r²SCAN optical spectrum in VASP, 4 runs (99 to 101 atoms): 324 to 607 s each on 16 vCPUs (AMD EPYC, Intel Xeon)."]}